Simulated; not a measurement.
{"material": "Fm-3m NbN(100) on P6₃/mmc PtSn(10-10)", "family": "joints between two conductors", "design": {"substrate": "PtSn", "film": "NbN", "fit": 1}, "method": "One abrupt interface between two stoichiometric slabs in vacuum, at 0 K, with the film strained to the substrate. Indices are on the axes of each space group's standard setting. Each crystal was relaxed beforehand in r²SCAN+rVV10 in VASP. The learned potential PET-MAD ranked its faces and endings, and with D3 chose the arrangement, and but for magnetic metals and some other magnets set the film's thinning and inner displacements and each slab's far face, which DFT holds as they are. r²SCAN+rVV10 in our DFT code (PAW, 480 eV, dipole correction) relaxed up to 6 Å on each side of the interface, and the same atoms of each slab alone, for up to three pairs of endings. The values are those of the pair with the highest work of separation less the cost of its two cuts, which is the potential's less what the bare slabs gain in DFT.", "check_against_measurements": {"summary": "The works were compared with published values for 30 pairs. The 6 pairs of solid elements, whose values rest on estimated surface energies, were 0.27 J/m² off (root mean square), but the 24 of a metal on a carbide, nitride or boride, mostly measured as liquid drops and then raised by 28% (the median by which the solid metals' calculated surface energies exceed their liquids' measured surface tensions), were 1.3 J/m² too high on average, and their differences hardly beat predicting none (1.15 against 1.26 J/m²). The work functions of 41 faces, nearly all of elements, were 0.31 eV off, and 0.11 eV too low on average. Works between other compounds, and the distance, are unchecked. About a fifth of the library was added after this comparison: most of its magnets, ordered alloys and semimetals, every crystal of over 24 atoms, and those with Pr, Nd or a noble gas.", "properties": {"work of separation": {"bar": "missed, with an error in a change of 1.18 J/m², against a bar of 0.45 and 1.44 for predicting no change", "least_change_taken_as_resolved": "1.45 J/m²"}, "contact potential": {"bar": "missed, with an error in a change of 0.41 eV, against a bar of 0.30 and 0.82 for predicting no change", "least_change_taken_as_resolved": "0.45 eV"}}}, "warnings": ["Nothing tests how far the two crystals would react in time, or whether this interface could be grown. Other faces, endings or oxygen contents can give very different values."], "substrate": {"formula": "PtSn", "space_group": "P6_3/mmc", "lattice_lengths_A": [4.128, 4.128, 5.466], "face": "(10-10)", "cells_in_the_ending": 1, "outer_planes_before_relaxing": "Sn, Pt₂ at 1.2 Å, Sn at 2.4 Å", "on_the_relaxed_bare_face": "each element's outermost atom lies at a depth of 0.0 Å for Sn and 1.1 Å for Pt", "bare_work_function_eV": 4.49}, "film": {"formula": "NbN", "space_group": "Fm-3m", "lattice_lengths_A": [4.404, 4.404, 4.404], "face": "(100)", "cells_in_the_ending": 1, "outer_planes_before_relaxing": "NbN, NbN at 2.2 Å", "on_the_relaxed_bare_face": "each element's outermost atom lies at a depth of 0.0 Å for N and 0.4 Å for Nb", "note": "The lattice lengths are the unstrained crystal's, and the bare levels the strained film's.", "bare_work_function_eV": 3.0}, "fit": "7 cells of NbN(100) on 3 of PtSn(10-10), with [013] along [1-21-3], in 67.7 Å² and 132 atoms; the film is strained by +4.1% and −4.2% in the plane and +0.4% along its normal", "values": {"work_of_separation_J_per_m2": 1.29, "shortest_distance_across_A": 2.27, "contact_potential_eV": -1.5}, "standard_errors": {}, "definitions": {"work_of_separation_J_per_m2": "The energy to part the interface into two relaxed slabs, with the film still strained.", "shortest_distance_across_A": "The shortest distance between an atom of the substrate and one of the film.", "contact_potential_eV": "The film's work function less the substrate's, on the bare faces that join."}, "search": ["the learned potential PET-MAD, with D3's dispersion, relaxed 32 placings, and has a work of separation of 1.24 J/m² for this one", "PtSn ends, before relaxing and in one cell of its face, in Sn, Pt₂ at 1.2 Å, Sn at 2.4 Å", "NbN ends, before relaxing and in one cell of its face, in NbN, NbN at 2.2 Å"], "other_endings": [], "bonding": "shortest distance across 2.27 Å (N–Sn, the film's atom first); contacts within 1.17 times their covalent radii and 0.7 Å of both atoms' shortest: N–Sn 1.5 per nm² at 2.27 Å, Nb–Sn 3.0 per nm² at 2.80–2.82 Å, Nb–Pt 4.4 per nm² at 3.13–3.40 Å", "structure": {"cell_A": [[4.128, 5.466, 0.0], [-8.256, 5.466, 0.0], [0.0, 0.0, 40.32]], "symbols": "Sn Pt Pt Sn Sn Pt Pt Sn Sn Pt Pt Sn Sn Pt Pt Sn Sn Pt Pt Sn Sn Pt Pt Sn Sn Pt Pt Sn Sn Pt Pt Sn Sn Pt Pt Sn Sn Pt Pt Sn Sn Pt Pt Sn Sn Pt Pt Sn Nb N Nb N Nb N Nb N Nb N Nb N Nb N Nb N Nb N Nb N Nb N Nb N Nb N Nb N Nb N Nb N Nb N Nb N Nb N Nb N Nb N Nb N Nb N Nb N Nb N Nb N Nb N Nb N Nb N Nb N Nb N Nb N Nb N Nb N Nb N Nb N Nb N Nb N Nb N Nb N Nb N Nb N", "substrate_atoms": 48, "positions_from_the_learned_potential_A": [[-4.13, 6.84, 7.08], [-2.07, 5.45, 8.14], [-2.07, 8.22, 8.13], [-4.13, 4.1, 9.27], [-2.06, 6.84, 10.47], [-4.13, 5.47, 11.65], [-4.13, 8.2, 11.65], [-2.06, 9.57, 12.82], [-4.13, 6.83, 14.01], [-2.04, 5.46, 15.17], [-2.1, 8.2, 15.18], [-4.13, 4.11, 16.23], [-2.1, 6.82, 17.54], [-4.18, 5.46, 18.54], [-4.2, 8.11, 18.83], [-2.05, 9.47, 19.57], [-0.0, 1.37, 7.08], [-6.2, 5.45, 8.14], [2.06, 2.76, 8.13], [-4.13, 9.57, 9.27], [-6.19, 6.84, 10.47], [4.13, 5.47, 11.65], [-0.0, 2.73, 11.65], [2.06, 4.1, 12.82], [0.0, 1.37, 14.01], [-6.23, 5.47, 15.19], [2.06, 2.74, 15.22], [-4.13, 9.56, 16.46], [-6.28, 6.82, 17.58], [-0.01, 0.01, 18.88], [0.03, 2.73, 18.85], [2.05, 4.14, 19.76], [-0.0, 6.84, 7.08], [2.06, 5.45, 8.14], [-2.07, 2.76, 8.13], [-0.0, 4.1, 9.27], [-2.06, 1.37, 10.47], [-0.0, 5.47, 11.65], [-4.13, 2.73, 11.65], [-2.06, 4.1, 12.82], [0.0, 6.83, 14.01], [2.07, 5.46, 15.22], [-2.04, 2.73, 15.18], [0.0, 4.1, 16.43], [-1.97, 1.38, 17.57], [0.03, 5.55, 18.76], [0.02, 8.18, 18.49], [-2.09, 4.13, 19.54], [-0.21, 7.95, 32.96], [-2.57, 3.66, 33.24], [-2.58, 3.67, 31.05], [-0.22, 7.96, 30.84], [-0.21, 7.95, 28.68], [-2.57, 3.66, 28.68], [-2.64, 3.95, 26.58], [-0.26, 8.19, 26.49], [-0.11, 7.91, 24.28], [-2.54, 3.72, 24.42], [-2.6, 3.79, 22.26], [-0.25, 8.14, 22.1], [-3.16, 8.73, 32.96], [-5.52, 4.44, 33.24], [-5.52, 4.45, 31.05], [-3.17, 8.74, 30.84], [-3.16, 8.73, 28.68], [-5.52, 4.44, 28.68], [-5.61, 4.65, 26.58], [-3.06, 8.68, 26.53], [-3.28, 8.97, 24.34], [-5.52, 4.54, 24.35], [-5.55, 4.71, 22.21], [-3.17, 8.89, 22.23], [2.15, 4.05, 32.96], [3.92, 5.22, 33.24], [3.91, 5.23, 31.05], [2.14, 4.06, 30.84], [2.15, 4.05, 28.68], [3.91, 5.22, 28.68], [-4.25, 10.65, 26.51], [2.07, 4.35, 26.48], [2.23, 4.0, 24.29], [3.86, 5.41, 24.28], [3.96, 5.43, 22.1], [2.16, 4.16, 22.1], [-0.8, 4.83, 32.96], [0.97, 6.0, 33.24], [0.96, 6.01, 31.05], [-0.81, 4.84, 30.84], [-0.8, 4.83, 28.68], [0.96, 6.0, 28.68], [0.88, 6.24, 26.52], [-0.7, 4.8, 26.48], [-0.89, 5.08, 24.29], [1.04, 5.95, 24.27], [0.85, 6.25, 22.15], [-0.77, 4.89, 22.15], [-3.75, 5.61, 32.96], [-1.98, 6.78, 33.24], [-1.99, 6.79, 31.05], [-3.76, 5.62, 30.84], [-3.75, 5.61, 28.68], [-1.98, 6.78, 28.68], [-1.86, 6.75, 26.51], [-3.83, 5.87, 26.48], [-3.66, 5.64, 24.25], [-2.05, 7.05, 24.31], [-1.89, 6.81, 22.21], [-3.72, 5.75, 22.06], [-6.7, 6.39, 32.96], [-4.93, 7.56, 33.24], [-4.94, 7.57, 31.05], [-6.71, 6.4, 30.84], [-6.7, 6.39, 28.68], [-4.93, 7.56, 28.68], [-5.02, 7.85, 26.5], [-6.7, 6.51, 26.38], [-6.73, 6.56, 24.09], [-4.86, 7.54, 24.29], [-4.89, 7.66, 22.14], [-6.64, 6.51, 21.85], [-1.39, 1.7, 32.96], [0.38, 2.88, 33.24], [0.37, 2.89, 31.05], [-1.4, 1.71, 30.84], [-1.39, 1.71, 28.68], [0.37, 2.88, 28.68], [0.48, 2.92, 26.55], [-1.37, 1.81, 26.47], [-1.42, 1.82, 24.16], [0.34, 3.03, 24.25], [0.4, 2.79, 22.07], [-1.45, 1.83, 21.97]], "relaxed_positions_A": [[-4.13, 6.84, 7.08], [-2.07, 5.45, 8.14], [-2.07, 8.22, 8.13], [-4.13, 4.1, 9.27], [-2.06, 6.84, 10.47], [-4.13, 5.47, 11.65], [-4.13, 8.2, 11.65], [-2.06, 9.57, 12.82], [-4.13, 6.83, 14.01], [-2.04, 5.48, 15.19], [-2.09, 8.19, 15.22], [-4.13, 4.11, 16.24], [-2.11, 6.81, 17.59], [-4.21, 5.46, 18.57], [-4.24, 8.12, 18.84], [-2.06, 9.4, 19.57], [-0.0, 1.37, 7.08], [-6.2, 5.45, 8.14], [2.06, 2.76, 8.13], [-4.13, 9.57, 9.27], [-6.19, 6.84, 10.47], [4.13, 5.47, 11.65], [-0.0, 2.73, 11.65], [2.06, 4.1, 12.82], [0.0, 1.37, 14.01], [-6.22, 5.48, 15.19], [2.06, 2.73, 15.24], [-4.13, 9.57, 16.46], [-6.29, 6.81, 17.59], [-0.0, 0.03, 18.97], [0.04, 2.71, 18.96], [2.05, 4.17, 19.8], [-0.0, 6.84, 7.08], [2.06, 5.45, 8.14], [-2.07, 2.76, 8.13], [-0.0, 4.1, 9.27], [-2.06, 1.37, 10.47], [-0.0, 5.47, 11.65], [-4.13, 2.73, 11.65], [-2.06, 4.1, 12.82], [0.0, 6.83, 14.01], [2.08, 5.46, 15.25], [-2.04, 2.72, 15.18], [0.0, 4.08, 16.43], [-1.96, 1.39, 17.6], [0.04, 5.54, 18.76], [0.03, 8.17, 18.5], [-2.09, 4.16, 19.53], [-0.17, 7.97, 32.98], [-2.53, 3.68, 33.26], [-2.54, 3.69, 31.06], [-0.18, 7.98, 30.86], [-0.18, 7.97, 28.7], [-2.54, 3.68, 28.7], [-2.74, 4.05, 26.63], [-0.28, 8.22, 26.49], [-0.12, 8.01, 24.27], [-2.57, 3.82, 24.47], [-2.63, 3.79, 22.25], [-0.3, 8.19, 22.07], [-3.12, 8.75, 32.98], [-5.48, 4.46, 33.26], [-5.49, 4.47, 31.06], [-3.13, 8.76, 30.86], [-3.13, 8.75, 28.7], [-5.49, 4.46, 28.7], [-5.59, 4.68, 26.59], [-3.09, 8.71, 26.55], [-3.31, 9.0, 24.38], [-5.54, 4.51, 24.38], [-5.62, 4.75, 22.21], [-3.2, 8.9, 22.22], [2.18, 4.07, 32.98], [3.95, 5.24, 33.26], [3.95, 5.25, 31.06], [2.18, 4.08, 30.86], [2.18, 4.07, 28.7], [3.95, 5.24, 28.7], [-4.29, 10.7, 26.5], [2.05, 4.4, 26.46], [2.23, 4.05, 24.25], [3.82, 5.48, 24.28], [3.95, 5.48, 22.09], [2.14, 4.17, 22.07], [-0.76, 4.85, 32.98], [1.0, 6.02, 33.26], [1.0, 6.03, 31.06], [-0.77, 4.86, 30.86], [-0.77, 4.85, 28.7], [1.0, 6.02, 28.7], [0.83, 6.27, 26.56], [-0.76, 4.81, 26.49], [-0.88, 5.04, 24.28], [1.0, 5.99, 24.31], [0.79, 6.26, 22.16], [-0.76, 4.83, 22.14], [-3.71, 5.63, 32.98], [-1.94, 6.8, 33.26], [-1.95, 6.81, 31.06], [-3.72, 5.64, 30.86], [-3.72, 5.63, 28.7], [-1.95, 6.8, 28.7], [-1.88, 6.78, 26.5], [-3.84, 5.94, 26.48], [-3.76, 5.69, 24.26], [-2.04, 7.02, 24.31], [-1.88, 6.82, 22.22], [-3.74, 5.74, 22.02], [-6.66, 6.41, 32.98], [-4.89, 7.58, 33.26], [-4.9, 7.59, 31.06], [-6.67, 6.42, 30.86], [-6.67, 6.41, 28.7], [-4.9, 7.58, 28.7], [-5.08, 7.88, 26.56], [-6.75, 6.54, 26.39], [-6.7, 6.5, 24.12], [-4.89, 7.59, 24.33], [-4.86, 7.64, 22.15], [-6.64, 6.56, 21.82], [-1.35, 1.72, 32.98], [0.41, 2.9, 33.26], [0.41, 2.9, 31.06], [-1.36, 1.73, 30.86], [-1.36, 1.72, 28.7], [0.41, 2.9, 28.7], [0.49, 2.98, 26.53], [-1.38, 1.82, 26.53], [-1.51, 1.91, 24.25], [0.36, 3.01, 24.27], [0.39, 2.78, 22.08], [-1.48, 1.83, 22.02]], "largest_force_eV_per_A": 0.081}, "run_times": ["structure search with the learned potential PET-MAD and D3 (132 atoms): 284 s on 16 vCPUs (AMD EPYC).", "r²SCAN+rVV10 relaxation of a slab in our DFT code, 4 runs (48 to 132 atoms): 43 to 654 s each on 16 vCPUs (AMD EPYC, Intel Xeon).", "r²SCAN+rVV10 single point of a slab in our DFT code (132 atoms): 263 s on 60 vCPUs (Intel Xeon).", "r²SCAN+rVV10 single point of a slab in our DFT code, 2 runs (48 to 84 atoms): 69 to 87 s each on 16 vCPUs (AMD EPYC, Intel Xeon)."]}